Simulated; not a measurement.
{"formula": "Ag2CuPdCl6", "space_group": "P1", "property": "effective masses", "method": {"name": "r²SCAN+rVV10 without spin–orbit coupling or phonons, as the bare bands' conductivity masses, averaged over each edge's carriers at 300 K", "program": "The DFT code and BoltzTraP2 26.3.1"}, "notes": ["A carrier's mass is the harmonic mean over directions.", "The distance to the next band is the least at one k-point, among the states within 0.1 eV of the edge.", "The moments are held in their order, which a real crystal may have lost at 300 K. Another order, even of nearly the same energy, can halve or double a heavy mass.", "Values are capped at 50 mₑ. A heavier mass is only rough, and the interpolation's noise can make it far too light.", "The remaining notes are on the crystal's structure and ground state.", "r²SCAN binds monovalent Cu in halides too weakly against divalent Cu and the metal, by 0.3 to 0.5 eV for each Cu atom in our tests against measurement. So it makes the real CuCl, CuBr and CuI unstable, and halides with less Cu too stable.", "Without a U, the gap in r²SCAN+rVV10 of a compound with moments on an open d shell can be several times too narrow.", "r²SCAN+rVV10 can choose the wrong magnetic order, or give one to a crystal that really has none."], "caution": "Some of these results are doubtful; see the notes after them.", "values": {"electron_mass_mₑ": 6.5, "electron_masses_by_direction_mₑ": {"at 19° from [1−1−1]": 3.4, "at 11° from b": 6.5, "at 19° from [1−11]": "over 50"}, "electron_density_of_states_mass_mₑ": 5.7, "effective_density_of_conduction_states_at_300_K_per_cm3": 3.4e+20, "distance_to_the_next_conduction_band_of_its_spin_eV": 0.67, "hole_mass_mₑ": 6.4, "hole_masses_by_direction_mₑ": {"at 13° from [1−11]": 3.1, "at 19° from the normal to the ac plane": 11, "at 22° from [10−1]": 19}, "hole_density_of_states_mass_mₑ": 9.9, "effective_density_of_valence_states_at_300_K_per_cm3": 7.8e+20, "distance_to_the_next_valence_band_of_its_spin_eV": 0.01}, "structure": {"cell": {"a": 6.272, "b": 6.406, "c": 6.862, "alpha": 84.51, "beta": 68.26, "gamma": 61.13}, "sites": [["Ag", "1a", 0, 0, 0], ["Ag", "1a", 0.4255, 0.4106, 0.5051], ["Cu", "1a", 0.7972, 0.7293, 0.5408], ["Pd", "1a", 0.2982, 0.2198, 0.0529], ["Cl", "1a", 0.0433, 0.3895, 0.849], ["Cl", "1a", 0.1479, 0.7553, 0.3232], ["Cl", "1a", 0.4484, 0.6918, 0.7462], ["Cl", "1a", 0.5489, 0.0488, 0.2607], ["Cl", "1a", 0.6876, 0.0526, 0.7572], ["Cl", "1a", 0.9187, 0.3827, 0.3492]], "relaxed_in": "r²SCAN+rVV10", "starting_structure": "a calculated one from the Alexandria database"}, "ground_state": {"method": "r²SCAN+rVV10", "program": "dft", "energy_above_hull_meV_per_atom": 44, "magnetic_order": "antiferromagnetic", "kind_of_order_is_decided_in_this_method": false}, "notes_on_the_results": {"notes": ["Electrons: 3.39 mₑ at 19° from [1−1−1], 6.48 at 11° from b and 89 at 19° from [1−11], with a harmonic mean of 6.52. Their density-of-states mass, with all bands and valleys, is 5.67 mₑ. At the edge's own wavevector, the next band of its spin lies 0.76 eV higher. Among the states within 0.1 eV of the edge, that vertical distance falls to about 0.67 eV.", "HSE06 puts a band edge in another valley, so the masses may differ from these.", "The gap of these bands, 0.50 eV, is well under HSE06's, 1.82, but HSE06 can overstate the gaps of such compounds, so either may be the nearer.", "The magnetic cell is twice as large as the crystal's primitive cell. That folds the bands, so the next band can be the same one, brought from another wavevector.", "The remaining notes are on the crystal's structure and ground state.", "The crystal's relaxation moved far from the starting structure.", "The magnetic order is undecided, since the lowest states are too close to rank with confidence.", "The gap depends on the order: in r²SCAN+rVV10 and on the same k-points, another state, with a net moment of 1.0 μB per formula unit, has a gap that is 0.07 eV narrower."], "on_the_method": {"known_error": "We have no test on magnets or on bands as narrow as its electrons' and holes', whose masses depend strongly on the functional, and whose real carriers often hop as small polarons."}}, "run_times": {"this_property": ["r²SCAN+rVV10 single point with band energies, 6 runs (20 atoms, 90 k-points, spin-polarised): from 47 s (bands at 2 k-points) to 5.5 min (bands at 320 k-points) on 16 vCPUs, summing to 15 min.", "BoltzTraP2, band interpolation and Boltzmann transport (20 atoms, 14 bands, 385 irreducible k-points): 6 s on 4 vCPUs (AMD EPYC).", "Together these used 3.9 vCPU-hours."]}}